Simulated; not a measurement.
{"formula": "ZnIn3AsSe4", "space_group": "P1", "property": "refractive index and optical absorption", "method": {"name": "r²SCAN+rVV10 by independent particles, moved to HSE06's gap, without excitons, local fields, phonons or spin–orbit coupling", "program": "dft", "known_error": "In our tests on 54 crystals with direct gaps over 1.2 eV, it missed the refractive index measured below the gap by 3% on average, while Abbe numbers were about a quarter too high, and absorption near the edge was often only half the measured."}, "notes": ["The onsets share the error of HSE06's gap. In our tests on 150 semiconductors to which it gave 1 to 4 eV, HSE06 missed the measured gap by 0.3 eV on average, and was up to about 1 eV too narrow in ionic ones.", "The remaining notes are on the crystal's structure and ground state.", "The gap in r²SCAN+rVV10 is typically 20 to 30% too narrow, by our tests."], "caution": "Some of these results are doubtful; see the notes after them.", "structure": {"cell": {"a": 5.804, "b": 7.1, "c": 7.135, "alpha": 80.23, "beta": 66.01, "gamma": 66.07}, "sites": [["Zn", "1a", 0, 0, 0], ["In", "1a", 0.4169, 0.3847, 0.8057], ["In", "1a", 0.6292, 0.5931, 0.1942], ["In", "1a", 0.823, 0.7948, 0.5971], ["As", "1a", 0.4395, 0.711, 0.9032], ["Se", "1a", 0.0752, 0.2676, 0.1227], ["Se", "1a", 0.2693, 0.462, 0.488], ["Se", "1a", 0.6455, 0.9208, 0.2978], ["Se", "1a", 0.9034, 0.0997, 0.6841]], "relaxed_in": "r²SCAN+rVV10", "starting_structure": "a calculated one from the Materials Project"}, "values": {"refractive_index_at_long_wavelengths": 2.73, "electronic_permittivity": 7.46, "refractive_index_at_589_nm": 3.07, "refractive_index_at_589_nm_by_polarisation": {"nearly perpendicular to the ab plane": 3.04, "at 9° from a": 3.05, "nearly perpendicular to the ac plane": 3.1}, "birefringence_at_long_wavelengths": 0.044, "birefringence_at_589_nm": 0.059, "abbe_number": null, "onset_of_direct_absorption_at_1_per_μm_eV": 1.74, "onset_above_band_gap_eV": 0.07, "onset_of_direct_absorption_at_10_per_μm_eV": 2.86, "direct_absorption_at_589_nm_per_μm": 4.5, "efficiency_of_an_ideal_solar_cell_0.5_μm_thick_by_direct_absorption_percent": 26.9}, "ground_state": {"method": "r²SCAN+rVV10", "program": "dft", "energy_above_hull_meV_per_atom": 6, "magnetic_order": "none"}, "notes_on_the_results": {"notes": ["Every transition is moved up by 0.43 eV, which makes the least direct gap 1.67 eV, as in HSE06. That is also its band gap.", "The transition across r²SCAN+rVV10's least direct gap, at Γ, is allowed: its Kane energy 2|p|²/m is 3.51 eV, as a mean over polarisations. Another strong transition lies only 0.06 eV higher, and isn't counted.", "The polarisations' onsets lie close together: their spread, from where one reaches 1 per μm to where all do, is 0.08 eV.", "Up to 9 eV, the mean ε₂, smoothed, has peaks of 7.9 at 3.5 eV and 13 at 5.6 eV.", "Light of 589 nm lies above the direct gap, so the index there is the real part of a complex one, which we haven't tested and which can change fast with the wavelength. The mean index rises by 0.0833 from 656 to 486 nm, for an Abbe number of 24.8, which doesn't count, since the crystal absorbs at or near those wavelengths.", "Sunlight (AM1.5G) offers 23.3 mA/cm² above the band gap of 1.67 eV, of which a film 500 nm thick on a mirror, with no reflection at its front, absorbs 21.4. With only the radiative loss of a perfect absorber with that gap, a film's efficiency would be 26.9%.", "Spin–orbit coupling, which is left out, narrows the band gap by 0.10 eV, and may move the onsets by as much."]}, "run_times": {"this_property": ["HSE06 single point (9 atoms, 80 k-points): 31 s on 32 vCPUs (AMD EPYC).", "r²SCAN+rVV10 single point with independent-particle optics, 2 runs (9 atoms, 80 k-points): 64 s (1 k-point for the optics, 15 empty bands) and 24 min (45 empty bands) on 4 vCPUs (AMD EPYC).", "Together these used 1.9 vCPU-hours."]}}